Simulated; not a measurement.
{"formula": "Zn2Fe2OTe3", "space_group": "P-4m2", "property": "band gap", "method": {"name": "HSE06, without phonons or spin–orbit coupling", "program": "dft", "known_error": "In our tests on 44 magnetic insulators of 3d metals, HSE06 missed the measured gap, mostly an edge of absorption, by 0.7 eV on average, and was usually too wide."}, "notes": ["Whether the gap is direct is judged in the zone of the magnetic cell, which is twice as large as the crystal's primitive cell and folds its bands.", "HSE06 can hold up moments and open a false gap in a compound that is really a metal, as many with one d electron or a mixed valence are.", "HSE06 with spin–orbit coupling isn't set up here for magnets.", "Spin–orbit coupling, which is left out, may change this gap.", "The remaining notes are on the crystal's structure and ground state.", "r²SCAN can choose the wrong magnetic order, or give one to a crystal that really has none."], "structure": {"cell": {"a": 3.979, "c": 11.568}, "sites": [["Zn", "2g", 0, 0.5, 0.064], ["Fe", "2g", 0, 0.5, 0.6454], ["O", "1a", 0, 0, 0], ["Te", "1d", 0, 0, 0.5], ["Te", "2f", 0.5, 0.5, 0.21]], "relaxed_in": "r²SCAN", "starting_structure": "a calculated one, made by putting other elements into a structure from the Materials Project or the Crystallography Open Database and relaxing it with the learned potential PET-OMat"}, "values": {"band_gap_eV": 1.37, "gap_type": "indirect", "least_direct_gap_eV": 1.61, "band_gap_with_spin_orbit_eV": null}, "ground_state": {"method": "r²SCAN", "program": "dft", "energy_above_hull_meV_per_atom": 330, "band_gap_eV": 0.3, "band_gap_with_spin_orbit_eV": 0.3, "magnetic_order": "antiferromagnetic"}, "run_times": {"this_property": ["HSE06 single point with band energies (16 atoms, 18 k-points, bands at 9 k-points, spin-polarised): 2.5 min on 16 vCPUs (AMD EPYC)."]}}